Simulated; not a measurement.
{"formula": "GeBr4", "space_group": "P2_1/c", "property": "orbital make-up of the electronic states", "method": {"name": "r²SCAN+rVV10, with Löwdin's projections of the states", "program": "our DFT code", "known_error": "In our tests on 61 crystals, our DFT code and VASP agreed within 0.05 eV on a centre and 1 point on a share nine times in ten, but another choice of orbitals often changes a share by 10 to 60% of itself, and typically moves a centre by 0.1 eV, or by 0.3 for an early metal's d and 0.7 for a metal's p."}, "notes": ["Our DFT code projects the states on free atoms' orbitals, made orthogonal by Löwdin's method, and our own script averages over energy, so counts and shares are approximate.", "A shell's centre is the mean energy of the middle 80% of its filled states, over all its element's atoms, and its marks are the means around their 10% and 90% points. Its count includes its share of the bonds, so a formally empty shell has one too.", "Energies are from the valence-band top, and states are counted down to −17 eV. A shell may have gaps between its marks, so its centre is a mean and needn't be a level. Weight in a distant band can pull a mark far out, and the centre too.", "The shares of the highest filled and the lowest empty state are means over any states that are degenerate with them. Those within 0.3 eV can differ, since a flatter band nearby can outweigh that state.", "The rest of the states lies in shells that aren't named, such as most elements' outer s, or in no orbital, as between the atoms.", "These states are calculated without spin–orbit coupling, which would split Br 4p.", "The remaining notes are on the crystal's structure and ground state.", "In a crystal of molecules, the gap in r²SCAN+rVV10 was typically 35 to 45% narrower than by G₀W₀ in our tests."], "values": {"filled_shells": {"Ge 4s": {"electrons_per_atom": 1.2, "centre_eV": -9.28, "lower_mark_eV": -14.9, "upper_mark_eV": -7.2}, "Ge 4p": {"electrons_per_atom": 2.1, "centre_eV": null, "lower_mark_eV": null, "upper_mark_eV": -2.8}, "Br 4p": {"electrons_per_atom": 5.2, "centre_eV": -1.33, "lower_mark_eV": -3.8, "upper_mark_eV": -0.2}}, "shares_within_0.3_eV_of_the_valence_band_top_percent": {"Br 4p": 99}, "shares_within_0.3_eV_of_the_conduction_band_bottom_percent": {"Br 4p": 57, "Ge 4s": 37, "the rest": 5}, "shares_of_the_highest_filled_state_percent": {"Br 4p": 100}, "shares_of_the_lowest_empty_state_percent": {"Br 4p": 54, "Ge 4s": 39, "the rest": 7}}, "structure": {"cell": {"a": 10.042, "b": 6.699, "c": 10.157, "beta": 102.04}, "sites": [["Ge", "4e", 0.248, 0.0759, 0.364], ["Br", "4e", 0.0651, 0.072, 0.1876], ["Br", "4e", 0.1931, 0.5861, 0.0428], ["Br", "4e", 0.3089, 0.1023, 0.9216], ["Br", "4e", 0.4271, 0.5831, 0.8033]], "relaxed_in": "r²SCAN+rVV10", "starting_structure": "a measured one from the Crystallography Open Database"}, "ground_state": {"method": "r²SCAN+rVV10", "program": "our DFT code", "energy_above_hull_meV_per_atom": 0, "magnetic_order": "none"}, "notes_on_the_results": {"notes": ["Part of Ge 4p lies far down, among the s bands, which pull its lower mark down to −13.9 eV, and can pull its centre too, which comes out at −5.85 eV, so neither is given as a value."]}, "run_times": {"this_property": ["Our DFT code, r²SCAN+rVV10 single point with density of states (20 atoms, 36 k-points, 324-point k-mesh for the density of states): 53 s on 16 vCPUs (AMD EPYC)."]}}